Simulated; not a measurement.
{"formula": "MgHg2Cd2Se5", "space_group": "I-4m2", "property": "point defect", "of": {"defect": "Se vacancy", "site": ["Se", "2c", 0, 0.5, 0.25]}, "method": {"name": "HSE06 supercell at one k-point, with the atoms held where r²SCAN+rVV10 left them after a search in PBEsol, and corrected for its size", "program": "VASP 6.6.1, with our DFT code for the band gap and the permittivities, and pydefect 0.10.1 for the correction", "known_error": "Seven anion vacancies' levels were 0.5 eV from measured ones on average."}, "notes": ["Only the nearest neighbours are listed, so longer bonds may be left out.", "The remaining notes are on the crystal's structure and ground state.", "Without spin–orbit coupling, a narrow gap in r²SCAN+rVV10 of a compound of Sb, Te, Hg or Tl can be too wide as well as too narrow."], "values": {"host_band_gap_eV": 0.97, "stable_charges": [2, 0], "further_charges_may_be_stable": true, "transition_levels": [{"charges": "+2/0", "above_valence_band_eV": 0.88, "below_conduction_band_eV": 0.09}]}, "structure": {"cell": {"a": 4.307, "c": 30.334}, "sites": [["Mg", "2a", 0, 0, 0], ["Hg", "4e", 0, 0, 0.1987], ["Cd", "4e", 0, 0, 0.403], ["Se", "2c", 0, 0.5, 0.25], ["Se", "4f", 0, 0.5, 0.0463], ["Se", "4f", 0, 0.5, 0.6473]], "relaxed_in": "r²SCAN+rVV10", "starting_structure": "a calculated one, made by putting other elements into a structure from the Materials Project or the Crystallography Open Database and relaxing it with the learned potential PET-OMat"}, "ground_state": {"method": "r²SCAN+rVV10", "program": "our DFT code", "energy_above_hull_meV_per_atom": 19, "magnetic_order": "none"}, "notes_on_the_results": {"notes": ["Charges from +2 to −2 were calculated, in a supercell of 50 atoms whose images lie 9.6 Å apart. There, at one mean-value k-point, away from Γ, VASP relaxed 17 defect structures with PBEsol, and then, with r²SCAN+rVV10, the best at each charge that the defect held. A relaxation stops, often at its first step in the second functional, once it is predicted to gain under 4 meV more in the first or 8 meV in the second, and that gain is counted. One that runs out of steps may have up to 50 meV left. The size correction (after Kumagai and Oba) uses a static permittivity taken as 11.1 to 14.0 by axis. In our DFT code's perturbation theory with r²SCAN a polar vibration is too near zero in frequency to fix the permittivity, and that vibration is taken as real and very soft. That functional gives this crystal a direct gap of only 0.54 eV, so the permittivity is a rough one, from a coarse k-mesh that avoids the points of high symmetry. Of three sites it is on the one that is lowest at a charge of +2, by 0.43 and 1.20 eV in PBEsol. Its other charges were started only there, and on another site its levels may differ.", "VASP then ran HSE06 on three of the defect's structures and on the perfect cell, with the atoms held. Those are the states that were stable in r²SCAN or might become so, and the hybrid hasn't tested any other charge. The valence-band top is the perfect cell's highest level, moved by r²SCAN's step from its k-point to the true top, and the gap of 1.0 eV is HSE06's by our DFT code. These values leave out spin–orbit coupling, which narrows the ground state's gap by 0.09 eV.", "As the Fermi level rises through the gap, the defect's charge goes from +2 to 0. (+2/0) lies 0.88 eV above the valence-band top and 0.09 eV below the conduction-band bottom. It takes more than one electron at once, but there the charge +1 lies 0.06 eV higher by a hydrogen-like estimate, so near that a negative U isn't shown. No negative state was found to be stable in the gap.", "Counting from the valence-band top, the study from r²SCAN+rVV10's energies, in the same gap, has (+2/0) at 0.56 eV.", "At a charge of +2, its 4 nearest Hg (at first 2.66 Å away) move about 0.65 Å outwards. At a charge of 0, one Hg atom nearby moves 1.0 Å towards the site, and then has 1 Hg at 2.68 Å and 3 Se at 2.75 to 2.96 Å, while 3 other Hg atoms move 0.5 to 1.0 Å."]}, "run_times": {"this_property": ["Our DFT code, r²SCAN single point, 2 runs (10 atoms): 12 s (49 k-points) and 21 s (144 k-points) on 4 vCPUs (AMD EPYC).", "Our DFT code, r²SCAN single point with band energies, 3 runs (10 atoms, 81 k-points): from 16 s (bands at 4 k-points) to 35 s (bands at 62 k-points) on 4 vCPUs (AMD EPYC), summing to 68 s.", "Our DFT code, HSE06 single point with band energies (10 atoms, 49 k-points, bands at 1 k-point): 86 s on 16 vCPUs (AMD EPYC).", "Our DFT code, r²SCAN DFPT permittivity and Born charges with their ground state (10 atoms, 25 k-points): 7.5 min on 4 vCPUs (AMD EPYC).", "Our DFT code, r²SCAN DFPT Γ-point phonons with their ground state (10 atoms, 25 k-points): 38 min on 4 vCPUs (AMD EPYC).", "pydefect, finite-size charge corrections, 19 runs: 2 to 3 s each on 4 vCPUs, summing to 46 s.", "Its runs, timed or not, include those on the perfect crystal, and the semilocal search for the defect's structures."]}}